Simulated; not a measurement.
{"series": "Ions by the loss of acac from Ir(acac)(C2H4)ₙ, in the gas", "what_changes": "the number of C2H4 ligands, n", "about": "These values are gathered from the members' own records, and the series may have further members that aren't given here. A pair of members is compared in the methods that have both. The methods disagree on it if two put it in opposite orders, each by more than any stated margin, and it's otherwise too close to tell if one is within that margin. Signs are counted likewise. A percentage is null where the mean size is within the margin. Agreement between methods doesn't show that they're right.", "quantities": [{"quantity": "the threshold at 0 K of dissociative attachment, with the electron on what is lost, in eV", "methods_and_checks": ["A threshold is the least energy that an electron has to bring for the parts at rest, with no barrier or resonance calculated, and a negative one means that the step gives out energy. Single points in PySCF, in a triple-zeta basis with diffuse functions (quadruple zeta for CCSD(T)), on ωB97X-D3(BJ) structures, with a shared spin–orbit shift and, unless the value is vertical, zero-point energy. A member may never have been made. Each ion has the lowest form that any start reached. Other isomers weren't searched for, and may lie lower. Thresholds of attachment aren't checked against measurements."], "members": [{"member": "e⁻ + Ir(acac) → Ir + acac⁻", "note": "The spin–orbit shift, which is only rough for a transition metal's ions, is 0.36 eV for this value.", "ωB97M-V": 0.38, "PBE0-D3(BJ)": 0.46, "r²SCAN-D4": 0.73, "B2GP-PLYP-D3(BJ)": 0.56, "CCSD(T)": 0.55}, {"member": "e⁻ + Ir(acac)(C2H4) → Ir(C2H4) + acac⁻", "ωB97M-V": 0.95, "PBE0-D3(BJ)": 1.0, "r²SCAN-D4": 1.12, "B2GP-PLYP-D3(BJ)": 0.98}], "agreement": {"margin": 0.05, "all methods": {"on_each_member's_sign": {"agree": 2, "disagree": 0}, "on_each_pair's_order": {"agree": 1, "disagree": 0}}, "PBE0-D3(BJ) against ωB97M-V": {"on_each_member's_sign": {"agree": 2, "disagree": 0}, "on_each_pair's_order": {"agree": 1, "disagree": 0}, "mean_difference": 0.065, "mean_absolute_difference_as_percent_of_the_mean_size": 9.8, "mean_absolute_difference_in_changes_between_members_as_percent_of_their_mean_size": 5.3}, "r²SCAN-D4 against ωB97M-V": {"on_each_member's_sign": {"agree": 2, "disagree": 0}, "on_each_pair's_order": {"agree": 1, "disagree": 0}, "mean_difference": 0.26, "mean_absolute_difference_as_percent_of_the_mean_size": 39.1, "mean_absolute_difference_in_changes_between_members_as_percent_of_their_mean_size": 31.6}, "B2GP-PLYP-D3(BJ) against ωB97M-V": {"on_each_member's_sign": {"agree": 2, "disagree": 0}, "on_each_pair's_order": {"agree": 1, "disagree": 0}, "mean_difference": 0.105, "mean_absolute_difference_as_percent_of_the_mean_size": 15.8, "mean_absolute_difference_in_changes_between_members_as_percent_of_their_mean_size": 26.3}}}, {"quantity": "the threshold at 0 K of dissociative ionisation, in eV", "methods_and_checks": ["A threshold is the least energy that an electron has to bring for the parts at rest, with no barrier or resonance calculated, and a negative one means that the step gives out energy. Single points in PySCF, in a triple-zeta basis with diffuse functions (quadruple zeta for CCSD(T)), on ωB97X-D3(BJ) structures, with a shared spin–orbit shift and, unless the value is vertical, zero-point energy. A member may never have been made. Each ion has the lowest form that any start reached. Other isomers weren't searched for, and may lie lower. The check that follows covers only the members that are marked as within it. On 16 measured thresholds of dissociative ionisation (of halomethanes, three hydrides and three carbonyls), ωB97M-V is off by a mean of 0.25 eV (2.1%), which passes the limit of 3% that was set beforehand, as do its trends."], "members": [{"member": "e⁻ + Ir(acac) → Ir⁺ + acac + 2 e⁻", "note": "The methods disagree on the spin of Ir⁺: the triplet is lower in ωB97M-V, by up to 0.13 eV. The relaxed Ir⁺ is taken as the quintet in every method. CCSD(T) is unsure, since its triples move it by 0.82 eV for this value. Its own record has more doubts.", "ωB97M-V": 11.96, "PBE0-D3(BJ)": 12.0, "r²SCAN-D4": 12.27, "B2GP-PLYP-D3(BJ)": 12.18, "CCSD(T)": 11.97}, {"member": "e⁻ + Ir(acac)(C2H4) → Ir(C2H4)⁺ + acac + 2 e⁻", "ωB97M-V": 11.11, "PBE0-D3(BJ)": 11.17, "r²SCAN-D4": 11.38, "B2GP-PLYP-D3(BJ)": 11.44}], "agreement": {"margin": 0.05, "all methods": {"on_each_member's_sign": {"agree": 2, "disagree": 0}, "on_each_pair's_order": {"agree": 1, "disagree": 0}}, "PBE0-D3(BJ) against ωB97M-V": {"on_each_member's_sign": {"agree": 2, "disagree": 0}, "on_each_pair's_order": {"agree": 1, "disagree": 0}, "mean_difference": 0.05, "mean_absolute_difference_as_percent_of_the_mean_size": 0.4, "mean_absolute_difference_in_changes_between_members_as_percent_of_their_mean_size": 2.4}, "r²SCAN-D4 against ωB97M-V": {"on_each_member's_sign": {"agree": 2, "disagree": 0}, "on_each_pair's_order": {"agree": 1, "disagree": 0}, "mean_difference": 0.29, "mean_absolute_difference_as_percent_of_the_mean_size": 2.5, "mean_absolute_difference_in_changes_between_members_as_percent_of_their_mean_size": 4.7}, "B2GP-PLYP-D3(BJ) against ωB97M-V": {"on_each_member's_sign": {"agree": 2, "disagree": 0}, "on_each_pair's_order": {"agree": 1, "disagree": 0}, "mean_difference": 0.275, "mean_absolute_difference_as_percent_of_the_mean_size": 2.4, "mean_absolute_difference_in_changes_between_members_as_percent_of_their_mean_size": 12.9}}}, {"quantity": "the threshold at 0 K of dissociative attachment, with the electron on what remains, in eV", "methods_and_checks": ["A threshold is the least energy that an electron has to bring for the parts at rest, with no barrier or resonance calculated, and a negative one means that the step gives out energy. Single points in PySCF, in a triple-zeta basis with diffuse functions (quadruple zeta for CCSD(T)), on ωB97X-D3(BJ) structures, with a shared spin–orbit shift and, unless the value is vertical, zero-point energy. A member may never have been made. Each ion has the lowest form that any start reached. Other isomers weren't searched for, and may lie lower. Thresholds of attachment aren't checked against measurements."], "members": [{"member": "e⁻ + Ir(acac) → Ir⁻ + acac", "ωB97M-V": 1.7, "PBE0-D3(BJ)": 1.73, "r²SCAN-D4": 1.84, "B2GP-PLYP-D3(BJ)": 1.87, "CCSD(T)": 1.64}, {"member": "e⁻ + Ir(acac)(C2H4) → Ir(C2H4)⁻ + acac", "note": "The triplet of Ir(C2H4)⁻ lies too close to its singlet to be sure of its spin. In ωB97M-V, Ir(C2H4)⁻ is a mixture of spins (⟨S²⟩ is 0.20, against 0.00 for a pure singlet), and no energy is corrected for that.", "ωB97M-V": 3.18, "PBE0-D3(BJ)": 3.05, "r²SCAN-D4": 3.06, "B2GP-PLYP-D3(BJ)": 3.34}], "agreement": {"margin": 0.05, "all methods": {"on_each_member's_sign": {"agree": 2, "disagree": 0}, "on_each_pair's_order": {"agree": 1, "disagree": 0}}, "PBE0-D3(BJ) against ωB97M-V": {"on_each_member's_sign": {"agree": 2, "disagree": 0}, "on_each_pair's_order": {"agree": 1, "disagree": 0}, "mean_difference": -0.05, "mean_absolute_difference_as_percent_of_the_mean_size": 3.3, "mean_absolute_difference_in_changes_between_members_as_percent_of_their_mean_size": 10.8}, "r²SCAN-D4 against ωB97M-V": {"on_each_member's_sign": {"agree": 2, "disagree": 0}, "on_each_pair's_order": {"agree": 1, "disagree": 0}, "mean_difference": 0.01, "mean_absolute_difference_as_percent_of_the_mean_size": 5.3, "mean_absolute_difference_in_changes_between_members_as_percent_of_their_mean_size": 17.6}, "B2GP-PLYP-D3(BJ) against ωB97M-V": {"on_each_member's_sign": {"agree": 2, "disagree": 0}, "on_each_pair's_order": {"agree": 1, "disagree": 0}, "mean_difference": 0.165, "mean_absolute_difference_as_percent_of_the_mean_size": 6.8, "mean_absolute_difference_in_changes_between_members_as_percent_of_their_mean_size": 0.7}}}]}